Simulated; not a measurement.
{"formula": "Al2O3", "space_group": "R-3c", "property": "point defect", "of": {"defect": "F on O's site"}, "method": {"name": "DD-RSH-CAM supercell at one k-point, with the atoms relaxed from where r²SCAN left them after a search in PBEsol, and corrected for its size, with r²SCAN's changes of energy in a larger supercell of 190 atoms", "program": "VASP 6.6.1, with our DFT code for the band gap and the permittivities, and pydefect 0.10.1 for the correction", "known_error": "Seventeen donors' levels were 0.19 eV from measured ones on average, but the six deeper than 0.1 eV were 0.4 off and the worst 1.7; those tests had no larger supercell and no relaxation in the hybrid."}, "notes": ["Charges from +1 to −1 were calculated, in a supercell of 80 atoms whose images lie 9.5 Å apart. There, at one mean-value k-point, away from Γ, VASP relaxed eleven defect structures with PBEsol, and then, with r²SCAN, the best at each charge that the defect held. A relaxation stops, often at its first step in the second functional, once it is predicted to gain under 4 meV more in the first or 8 meV in the second, and that gain is counted. One that runs out of steps may have up to 50 meV left. The size correction (after Kumagai and Oba) uses a static permittivity of 9.3 to 11.3 by axis.", "Only the nearest neighbours are listed, so longer bonds may be left out.", "In our tests on nine oxides of Zn, Cd or main-group metals, DD-RSH-CAM's gap was always wider than the measured one, by 0.7 eV on average. So this gap may be too wide, and levels may lie nearer one edge or both than is given.", "The remaining notes are on the crystal's structure and ground state.", "The gap in r²SCAN is typically 20 to 30% too narrow, by our tests."], "caution": "Some of these results are doubtful; see the notes after them.", "values": {"host_band_gap_eV": 10.05, "stable_charges": null, "transition_levels": [{"charges": "+1/-1", "above_valence_band_eV": null, "below_conduction_band_eV": null}]}, "structure": {"cell": {"a": 4.759, "c": 12.995}, "sites": [["Al", "12c", 0, 0, 0.1481], ["O", "18e", 0.3064, 0, 0.25]], "relaxed_in": "r²SCAN", "starting_structure": "a measured one from the Crystallography Open Database"}, "ground_state": {"method": "r²SCAN", "program": "our DFT code", "energy_above_hull_meV_per_atom": 0, "magnetic_order": "none"}, "notes_on_the_results": {"notes": ["VASP then relaxed the perfect cell and three of the defect's structures in DD-RSH-CAM, on the same lattice. The perfect cell's atoms hardly moved. The valence-band top is the perfect cell's highest level, moved by r²SCAN's step from its k-point to the true top. The gap of 10.05 eV is DD-RSH-CAM's by our DFT code on r²SCAN's structure, less the 0.01 eV by which relaxing narrowed it at the cell's k-point. DD-RSH-CAM's share of exact exchange falls from 100% at short range to 33% at long range, which is the inverse of the crystal's electronic permittivity, and is half way between at 0.3 Å.", "With r²SCAN, VASP also relaxed the states that are stable or nearly so in a larger supercell, of 190 atoms whose images lie 12.7 Å apart, and corrected them likewise. That changed their energies by −0.01 eV at +1 and −0.06 eV at −1. DD-RSH-CAM wasn't run in that cell, and its energies at those charges are given the same changes.", "As the Fermi level rises through the gap, the defect's charge seems to go from +1 to −1. (+1/−1) isn't settled: at a charge of 0, the search for a trapped electron found only one that has at most a quarter of its orbital on any one atom, and whose depth this method can't give. Such a carrier can still be a small polaron that one atom shares with its neighbours. By r²SCAN or r²SCAN+rVV10, with the self-interaction taken out, most that we examined had over two thirds of their orbital on seven atoms. Whatever that state's energy, the charges +1 and −1 cross 8.95 eV above the valence-band top and 1.10 eV below the conduction-band bottom, so the donor level is at least that deep. The charge of −1 may not be stable at all, since the state at a charge of 0 may lie lower.", "Counting from the valence-band top, the study from r²SCAN's energies, in HSE06's gap of 8.1 eV, has (+1/−1) unsettled at 7.68 eV.", "At a charge of +1, it has 4 Al at 1.95 to 2.18 Å, where O had 4 Al at 1.86 to 1.97 Å. At a charge of −1, it has 2 Al at 1.70 to 1.96 Å, where O had 4 Al at 1.86 to 1.97 Å, and lies 1.1 Å off the site.", "The defect's own relaxation in DD-RSH-CAM gained 0.01 eV at +1 and 0.07 eV at −1.", "These further numbers aren't settled. A state at a charge of 0 isn't counted, since a carrier is held only weakly or loosely, and a distortion that wasn't calculated might trap it. If it is counted, then by DD-RSH-CAM's own states, at +1, 0 and −1, the metastable (+1/0) lies 0.13 eV below the conduction-band bottom, and the uncounted state at a charge of 0 misses being stable by 0.97 eV. The energy of an electron in a wide orbital depends on the cell. At its one k-point, the perfect crystal's lowest empty level lies 0.96 eV above the conduction-band bottom, and the electron gains up to 0.66 eV by exchange with itself."]}, "run_times": {"this_property": ["Our DFT code, r²SCAN DFPT permittivity and Born charges with their ground state (10 atoms, 100 k-points, 100-point k-mesh for the density and further k-points of its own for the field's response): 6 s on 4 vCPUs (AMD EPYC 9R45).", "Our DFT code, RPA@r²SCAN dielectric matrix at one q-point with its ground state (10 atoms, 9 k-points, 763 empty bands, 150 eV screening cutoff): 12 s on 4 vCPUs (Intel Xeon).", "Our DFT code, DD-RSH-CAM single point (10 atoms, 4×4×4 k-mesh): 7 s on 16 vCPUs (AMD EPYC).", "Our DFT code, DD-RSH-CAM's screened stand-in single point with band energies (10 atoms, 4×4×4 k-mesh, bands at 1 k-point): 6 s on 16 vCPUs (AMD EPYC).", "Our DFT code, r²SCAN single point (10 atoms, 100 k-points): 6 s on 4 vCPUs (Intel Xeon).", "Our DFT code, HSE06 single point with band energies (10 atoms, 4×4×4 k-mesh, bands at 1 k-point): 9 s on 16 vCPUs (AMD EPYC).", "Our DFT code, r²SCAN single point with band energies (10 atoms, 6×6×6 k-mesh, bands at 4 k-points): 5 s on 4 vCPUs (Intel Xeon).", "Our DFT code, r²SCAN DFPT Γ-point phonons, permittivity and Born charges with their ground state (10 atoms, 100 k-points, 100-point k-mesh for the density and further k-points of its own for the field's response): 9 s on 16 vCPUs (AMD EPYC).", "pydefect, finite-size charge corrections, 20 runs: 2 to 4 s each on 4 vCPUs, summing to 49 s.", "Its runs, timed or not, include those on the perfect crystal, and the semilocal search for the defect's structures."]}}